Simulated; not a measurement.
{"formula": "Ba3In9Bi2", "space_group": "Immm", "property": "electric field gradients and quadrupole couplings", "method": {"name": "r²SCAN", "program": "dft", "known_error": "In our tests on 74 crystals, 83 quadrupole couplings of various elements lay typically 10% from the measured ones, and within 25% four times in five, though small ones can be far off."}, "notes": ["The gradients are for atoms at rest. Vzz is the tensor's principal value of largest size. A coupling is the size of eQVzz/h, for the isotope's tabulated quadrupole moment Q (Stone, IAEA, INDC(NDS)-0833, 2021, and for Bi arXiv:2503.19488). A site's number counts its element's sites in the structure's order. The gradients are calculated with harder PAW data than usual, which can change the gradients at elements other than Bi by about a tenth.", "Spin–orbit coupling is left out, which can move the gradients at and beside In and Bi. In our tests it moved some heavy elements' by next to nothing, and Bi's in Bi₂Se₃ by over half."], "caution": "Some of these results are doubtful; see the notes after them.", "values": {"sites": {"Ba1": {"Vzz_1e21_V_per_m2": 1.78, "asymmetry": 0.54, "isotope": "137Ba", "quadrupole_coupling_size_MHz": 10.2, "highest_NQR_line_MHz": 5.32}, "Ba2": {"Vzz_1e21_V_per_m2": -3.99, "asymmetry": 0.28, "isotope": "137Ba", "quadrupole_coupling_size_MHz": 22.8, "highest_NQR_line_MHz": 11.5}, "In1": {"Vzz_1e21_V_per_m2": -12.5, "asymmetry": 0.15, "isotope": "115In", "quadrupole_coupling_size_MHz": 234, "highest_NQR_line_MHz": 39.0}, "In2": {"Vzz_1e21_V_per_m2": 8.92, "asymmetry": 0.97, "isotope": "115In", "quadrupole_coupling_size_MHz": 167, "highest_NQR_line_MHz": 25.5}, "In3": {"Vzz_1e21_V_per_m2": 5.59, "asymmetry": 0.26, "isotope": "115In", "quadrupole_coupling_size_MHz": 104, "highest_NQR_line_MHz": 17.3}, "Bi": {"Vzz_1e21_V_per_m2": -47.4, "asymmetry": 0.58, "Vzz_axis": "along b", "isotope": "209Bi", "quadrupole_coupling_size_MHz": 484, "highest_NQR_line_MHz": 78.3}}}, "structure": {"cell": {"a": 4.964, "b": 11.355, "c": 15.686}, "sites": [["Ba", "2a", 0, 0, 0], ["Ba", "4i", 0, 0, 0.3208], ["In", "2d", 0.5, 0, 0.5], ["In", "8l", 0, 0.2693, 0.1491], ["In", "8l", 0, 0.3726, 0.3265], ["Bi", "4h", 0, 0.2326, 0.5]], "relaxed_in": "r²SCAN", "starting_structure": "a calculated one from the Alexandria database"}, "ground_state": {"method": "r²SCAN", "program": "dft", "energy_above_hull_meV_per_atom": 71, "magnetic_order": "none"}, "notes_on_the_results": {"notes": ["By Löwdin's projections, Bi's p orbital along the axis of Vzz holds 1.20 electrons, and the two across it 0.97 each on average. These counts move charge from anions to cations, so they compare only between sites with like neighbours, and to about 0.03 electron. In our tests such counts followed large changes of a gradient, but not always those of about 10%.", "At Ba1, Ba2, In1, In2 and In3, a coarser mesh of k-points may change the gradient by up to a quarter, or by 0.04 × 10²¹ V/m² where it is small.", "Where the asymmetry is near 1, Vzz's sign and axis say little."]}, "run_times": {"this_property": ["r²SCAN single point with electric field gradients, 2 runs (14 atoms, 800 eV cutoff): 62 s (432 k-points) and 62 s (288 k-points) on 16 vCPUs (AMD EPYC).", "r²SCAN single point (14 atoms, 288 k-points): 27 s on 16 vCPUs (AMD EPYC).", "Together these used 40 vCPU-minutes."]}}